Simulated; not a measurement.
{"formula": "Ag4AlF7", "space_group": "C2/m", "property": "point defect", "of": {"defect": "F vacancy", "site": ["F", "4i", 0.274, 0, 0.2447]}, "method": {"name": "r²SCAN supercell at one k-point, searched from several starting structures in PBEsol, corrected for its size, and set against HSE06's band edges", "program": "VASP 6.6.1, with our DFT code for the band edges and the permittivity, and pydefect 0.10.1 for the correction", "known_error": "Seven anion vacancies' levels were 0.6 eV from measured ones on average; formation energies were 0.5 eV off for Schottky and Frenkel pairs, nearly all in halides, and a like calculation of neutral oxygen vacancies was 0.8 eV off."}, "notes": ["Only the nearest neighbours are listed, so longer bonds may be left out.", "The remaining notes are on the crystal's structure and ground state.", "r²SCAN puts Cu's and Ag's filled d levels too high, so such a compound's gap is typically 1 to 2 eV too narrow, and can close."], "caution": "Some of these results are doubtful; see the notes after them.", "values": {"stable_charges": null, "transition_levels": null, "formation_energy_with_fermi_level_at_valence_band_top_eV": null, "formation_energy_with_fermi_level_in_mid_gap_eV": null}, "structure": {"cell": {"a": 16.901, "b": 3.755, "c": 5.454, "beta": 104.97}, "sites": [["Ag", "4i", 0.3061, 0, 0.817], ["Ag", "4i", 0.4108, 0, 0.4538], ["Al", "2a", 0, 0, 0], ["F", "2b", 0, 0.5, 0], ["F", "4i", 0.0581, 0, 0.7716], ["F", "4i", 0.0933, 0, 0.2485], ["F", "4i", 0.274, 0, 0.2447]], "relaxed_in": "r²SCAN", "starting_structure": "a calculated one from the Alexandria database"}, "ground_state": {"method": "r²SCAN", "program": "our DFT code", "energy_above_hull_meV_per_atom": 47, "magnetic_order": "none"}, "notes_on_the_results": {"notes": ["Charges from +1 to −1 were calculated, in a supercell of 72 atoms whose images lie 10.4 Å apart. There, at one mean-value k-point, away from Γ, VASP relaxed eight defect structures with PBEsol, and then, with r²SCAN, the best at each charge that the defect held. A relaxation stops, often at its first step in the second functional, once it is predicted to gain under 4 meV more in the first or 8 meV in the second, and that gain is counted. One that runs out of steps may have up to 50 meV left. The size correction (after Kumagai and Oba) uses a static permittivity taken as 7 to 21 by axis. In our DFT code's perturbation theory with r²SCAN a polar vibration is too near zero in frequency to fix the permittivity, and that vibration is taken as real and very soft. Of two sites it is on the one that is lowest at a charge of +1, by 2.42 eV in PBEsol. Its other charges were started only there, and on another site its levels may differ. Of the four sites that F has, only three were calculated.", "The band edges are HSE06's, by our DFT code, 2.5 eV apart. Aligned by the mean electrostatic potential, HSE06's valence-band top lies 1.00 eV below r²SCAN's, and its conduction-band bottom 0.48 eV above r²SCAN's, whose gap is 1.03 eV with the supercell's settings. Unless it is said below, a deep level stays put while those edges move, so its depth changes by that edge's shift.", "The defect's levels aren't settled, since at a charge of 0 and −1 the whole cell rearranged. Started from the same rearrangement, the perfect supercell falls by 0.37 eV in PBEsol, so at the search's rough settings the crystal itself isn't stable.", "The study goes on without counting those runs of the defect, so none of the numbers below is settled. That leaves no calculated state at a charge of 0 and −1, though one there may be stable. It may lie far lower, so any formation energy below may be far too high, and any charge beyond those that were calculated is a guess. As the Fermi level rises through the gap, the defect's charge goes from +1 to 0. (+1/0) isn't settled: at a charge of 0, not every starting structure settled in the search for a distortion that traps its electron. It isn't known whether the defect can turn negative.", "At a charge of +1, one Ag atom nearby moves 1.2 Å away from the site, and then has 3 F at 2.22 to 2.32 Å, while 2 other Ag atoms move 0.8 Å towards the site.", "Formation energy, not settled: 0.05 eV with the Fermi level in mid-gap (−1.20 eV at the valence-band top and 1.26 eV or less at the conduction-band bottom), under the conditions of growth that favour the defect most, with a chemical potential, counted from the element at 0 K, of −2.01 eV for F, in equilibrium with solid AgF from our own calculations and solid Ag₅F₄ from our own calculations. Under the conditions that favour it least, it costs 0.28 eV more. Where the energy is below zero, the defect would form until it had moved the Fermi level. These energies put the crystal 47 meV per atom above its competing phases of other formulas, so it is taken as level with them, which narrows the chemical potentials' range or fixes them.", "At a charge of 0 and −1 at least one starting structure didn't settle, or rearranged the whole cell, and is left out. It didn't settle on every site, so a lower one may have been missed.", "These further numbers aren't settled. States at a charge of 0 and −1 aren't counted, since the whole cell rearranged. If they are counted, then by r²SCAN's own states, at +1, 0 and −1, (+1/−1) lies 1.16 eV below the conduction-band bottom, the metastable (+1/0) lies 0.92 eV below the conduction-band bottom and the uncounted state at a charge of 0 misses being stable by 0.24 eV. A rearranged cell's energy may include the 0.37 eV that the perfect supercell gains too. At a charge of 0 the search for a trapped electron found one that is bound by 0.95 eV, but only 16% of it lies on its leading atom. The distortion that traps the electron costs 0.87 eV, so that its light would peak at 0.70 eV."]}, "run_times": {"this_property": ["Our DFT code, r²SCAN single point (12 atoms, 64 k-points): 7 s on 4 vCPUs (Intel Xeon 6975P-C).", "Our DFT code, HSE06 single point (12 atoms, 135 k-points): 71 s on 16 vCPUs (AMD EPYC).", "Our DFT code, r²SCAN single point with band energies (12 atoms, 120 k-points, bands at 4 k-points): 10 s on 4 vCPUs (Intel Xeon 6975P-C).", "Our DFT code, r²SCAN DFPT Γ-point phonons, permittivity and Born charges with their ground state (12 atoms, 128 k-points, further k-points of its own for the field's response): 3.9 min on 4 vCPUs (Intel Xeon 6975P-C).", "pydefect, finite-size charge corrections, 13 runs: 2 to 4 s each on 4 vCPUs, summing to 34 s.", "Its runs, timed or not, include those on the perfect crystal, and any on an element, but not those behind its hull of competing phases."]}}